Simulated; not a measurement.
{"formula": "Cu2ZnSiS4", "space_group": "I-42m", "property": "point defect", "of": {"defect": "Cu vacancy"}, "method": {"name": "DD-RSH-CAM supercell at one k-point, with the atoms held where r²SCAN left them after a search in PBEsol, and corrected for its size", "program": "VASP 6.6.1, with our DFT code for the band gap and the permittivities, and pydefect 0.10.1 for the correction"}, "notes": ["Charges from +1 to −1 were calculated, in a supercell of 48 atoms whose images lie 9.8 Å apart. There, at one mean-value k-point, away from Γ, VASP relaxed six defect structures with PBEsol, and then, with r²SCAN, the best at each charge that the defect held. A relaxation stops, often at its first step in the second functional, once it is predicted to gain under 4 meV more in the first or 8 meV in the second, and that gain is counted. One that runs out of steps may have up to 50 meV left. The size correction (after Kumagai and Oba) uses a static permittivity of 8.4 to 9.4 by axis.", "The remaining notes are on the crystal's structure and ground state.", "r²SCAN puts Cu's and Ag's filled d levels too high, so such a compound's gap is typically 0.6 to 1.1 eV too narrow, and can close."], "caution": "Some of these results are doubtful; see the notes after them.", "structure": {"cell": {"a": 5.225, "c": 10.486}, "sites": [["Cu", "4d", 0, 0.5, 0.25], ["Zn", "2a", 0, 0, 0], ["Si", "2b", 0, 0, 0.5], ["S", "8i", 0.2333, 0.2333, 0.3772]], "relaxed_in": "r²SCAN", "starting_structure": "a calculated one from the Alexandria database"}, "values": {"host_band_gap_eV": 3.18, "stable_charges": [0, -1], "transition_levels": [{"charges": "0/-1", "above_valence_band_eV": 0.72, "below_conduction_band_eV": 2.46}]}, "ground_state": {"method": "r²SCAN", "program": "our DFT code", "energy_above_hull_meV_per_atom": 0, "magnetic_order": "none"}, "notes_on_the_results": {"notes": ["VASP then ran DD-RSH-CAM on two of the defect's structures and on the perfect cell, with the atoms held. Those are the states that were stable in r²SCAN or might become so, and the hybrid hasn't tested any other charge. The valence-band top is the perfect cell's highest level, moved by r²SCAN's step from its k-point to the true top, and the gap of 3.2 eV is DD-RSH-CAM's by our DFT code. DD-RSH-CAM's share of exact exchange falls from 100% at short range to 15% at long range, which is the inverse of the crystal's electronic permittivity, and is half way between at 0.4 Å. In our tests DD-RSH-CAM gives Cu₂O its measured gap, but makes those of CuCl, CuBr and CuI 0.5 to 0.8 eV too wide.", "As the Fermi level rises through the gap, the defect's charge goes from 0 to −1. (0/−1) lies 0.72 eV above the valence-band top and 2.46 eV below the conduction-band bottom. No positive state was found to be stable in the gap.", "Counting from the valence-band top, the study from r²SCAN's energies, in HSE06's gap of 2.5 eV, has (0/−1) shallow, about 0.15 eV from the valence-band top by a hydrogen-like model.", "At a charge of −1, its 4 nearest S (at first 2.28 Å away) move about 0.05 Å inwards. At a charge of 0, with one unpaired electron and 87% of the atoms' spin on one Cu, its 4 nearest S (at first 2.28 Å away) move about 0.1 Å inwards.", "At a charge of 0, DD-RSH-CAM leaves a force of 0.9 eV/Å, net of any in the perfect cell, on an atom, so that state might gain up to some tenths of an eV by relaxing.", "Another form of this crystal is 4 meV per atom lower, so this one may be unstable to a distortion that this supercell can't hold."], "on_the_method": {"known_error": "This sort of defect wasn't checked systematically, but donors' levels deeper than 0.1 eV were 0.4 eV from measured ones on average, and anion vacancies' 0.2 eV."}}, "run_times": {"this_property": ["Our DFT code, r²SCAN DFPT permittivity and Born charges with their ground state (8 atoms, 5×5×5 k-mesh, further k-points of its own for the field's response): 40 s on 4 vCPUs (AMD EPYC).", "Our DFT code, RPA@r²SCAN dielectric matrix at one q-point with its ground state (8 atoms, 9 k-points, 1,285 empty bands, 150 eV screening cutoff): 37 s on 16 vCPUs (AMD EPYC).", "Our DFT code, DD-RSH-CAM single point (8 atoms, 75 k-points): 26 s on 16 vCPUs (AMD EPYC).", "Our DFT code, DD-RSH-CAM's screened stand-in single point with band energies (8 atoms, 75 k-points, bands at 3 k-points): 53 s on 16 vCPUs (AMD EPYC).", "Our DFT code, r²SCAN single point (8 atoms, 75 k-points): 6 s on 4 vCPUs (AMD EPYC).", "Our DFT code, HSE06 single point with band energies (8 atoms, 75 k-points, bands at 3 k-points): 46 s on 16 vCPUs (AMD EPYC).", "Our DFT code, r²SCAN single point with band energies (8 atoms, 147 k-points, bands at 4 k-points): 6 s on 4 vCPUs (AMD EPYC).", "Our DFT code, r²SCAN DFPT Γ-point phonons, permittivity and Born charges with their ground state (8 atoms, 5×5×5 k-mesh, further k-points of its own for the field's response): 24 s on 16 vCPUs (AMD EPYC).", "pydefect, finite-size charge corrections, 6 runs: 2 s each on 4 vCPUs, summing to 12 s.", "Its runs, timed or not, include those on the perfect crystal, and the semilocal search for the defect's structures."]}}